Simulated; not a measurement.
{"formula": "MgTi2Se4", "space_group": "C2/m", "property": "electric field gradients and quadrupole couplings", "method": {"name": "r²SCAN", "program": "dft", "known_error": "In our tests on 74 crystals, none a known magnet or with a U, 83 quadrupole couplings lay typically 10% from the measured ones, but small ones can be far off, and in four salts with nearly degenerate d orbitals Fe's Mössbauer splittings were mostly 1.6 to 3 times too large."}, "notes": ["The gradients are for atoms at rest. Vzz is the tensor's principal value of largest size. A coupling is the size of eQVzz/h, for the isotope's tabulated quadrupole moment Q (Stone, IAEA, INDC(NDS)-0833, 2021). A site's number counts its element's sites in the structure's order.", "The gradients are those of the magnetic state, whose order, uneven filling of the orbitals or slight distortion can give a site a gradient or an asymmetry that the structure's symmetry forbids. Where it makes a site's atoms differ, the largest is given. An NQR line leaves out the hyperfine field of that order, which would split it.", "The remaining notes are on the crystal's structure and ground state.", "Without a U, r²SCAN can turn an insulating sulfide or selenide with moments into a metal, as r²SCAN did GaV₄S₈ in our tests, though most such metals had no gap in HSE06 either.", "r²SCAN can give a metal moments that are too large, or that the real one lacks, and can choose the wrong order."], "caution": "Some of these results are doubtful; see the notes after them.", "values": {"sites": {"Mg": {"Vzz_1e21_V_per_m2": -0.6, "asymmetry": 0.27, "isotope": "25Mg", "quadrupole_coupling_size_MHz": 2.91, "highest_NQR_line_MHz": 0.861}, "Ti": {"Vzz_1e21_V_per_m2": -2.89, "asymmetry": 0.05, "Vzz_axis": "along a", "isotope": "49Ti", "quadrupole_coupling_size_MHz": 17.3, "highest_NQR_line_MHz": 3.7}, "Se1": {"Vzz_1e21_V_per_m2": 2.52, "asymmetry": 0.24}, "Se2": {"Vzz_1e21_V_per_m2": 2.33, "asymmetry": 0.7}}}, "structure": {"cell": {"a": 13.949, "b": 3.668, "c": 6.39, "beta": 115.27}, "sites": [["Mg", "2a", 0, 0, 0], ["Ti", "4i", 0.2563, 0, 0.294], ["Se", "4i", 0.1193, 0, 0.4615], ["Se", "4i", 0.3596, 0, 0.0169]], "relaxed_in": "r²SCAN", "starting_structure": "a calculated one from the Alexandria database"}, "ground_state": {"method": "r²SCAN", "program": "dft", "energy_above_hull_meV_per_atom": 12, "magnetic_order": "ferromagnetic"}, "notes_on_the_results": {"notes": ["At Mg, Se1 and Se2, a coarser mesh of k-points may change the gradient by up to a quarter, or by 0.04 × 10²¹ V/m² where it is small."]}, "run_times": {"this_property": ["r²SCAN single point with electric field gradients, 2 runs (7 atoms, spin-polarised): 34 s (1,296 k-points) and 1.7 min (3,000 k-points) on 16 vCPUs (AMD EPYC)."]}}